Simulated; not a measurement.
{"formula": "Hf2N2S", "space_group": "Immm", "property": "dielectric response", "method": {"name": "r²SCAN perturbation theory, at 0 K", "program": "dft", "known_error": "In our tests against measurements, in r²SCAN, electronic permittivities over 5, in transition metals' compounds, were typically 16% too high (12 crystals), and static ones from 20 to 40 were 16% off (20, mostly measured at room temperature)."}, "notes": ["The indices and the reflectance, at normal incidence, hold well below the gap and above the vibrations, and the polarisability is by Clausius and Mossotti's relation. A single permittivity is a mean over directions, and the single index and the reflectance follow from the mean electronic permittivity. The principal indices are listed lowest first, and the birefringence is their spread.", "Tensors have x along a and y in the plane of a and b, and a Born tensor is that of the atom at its site's listed position, with a row for each direction of the field.", "The listed frequencies are harmonic, at Γ and transverse, with each degenerate set given once. Stability away from Γ wasn't calculated.", "The values leave out spin–orbit coupling.", "The remaining notes are on the crystal's structure and ground state.", "A real form can lie above another if it is made at high pressure or temperature. DFT can also misrank two forms, as r²SCAN puts rutile above anatase, and hcp Co above bcc.", "The gap in r²SCAN is typically 20 to 30% too narrow, by our tests."], "caution": "Some of these results are doubtful; see the notes after them.", "values": {"static_permittivity": 25.9, "electronic_permittivity": 7.09, "ionic_permittivity": 18.8, "refractive_index": 2.66, "principal_refractive_indices": [2.46, 2.613, 2.896], "birefringence": 0.435, "reflectance_below_the_gap": 0.206, "electronic_polarisability_Å3_per_formula_unit": 13.3, "static_permittivity_tensor": [[45.0, 0, 0], [0, 21.5, 0], [0, 0, 11.2]], "electronic_permittivity_tensor": [[8.38, 0, 0], [0, 6.83, 0], [0, 0, 6.05]], "born_charges_e": [{"site": "Hf", "mean": 5.23, "tensor": [[6.44, 0, 0], [0, 5.38, 0], [0, 0, 3.88]]}, {"site": "N", "mean": -3.95, "tensor": [[-4.54, 0, 0], [0, -5.04, 0], [0, 0, -2.28]]}, {"site": "S", "mean": -2.57, "tensor": [[-3.81, 0, 0], [0, -0.69, 0], [0, 0, -3.2]]}], "infrared_active_frequencies_cm-1": [103, 174, 314, 407, 426, 561], "permittivity_that_each_adds": [0.6, 9.31, 1.37, 2.91, 4.28, 0.35], "other_optical_frequencies_cm-1": [131, 149, 208, 466, 630, 680], "highest_polar_longitudinal_frequency_cm-1": 725}, "structure": {"cell": {"a": 3.504, "b": 4.13, "c": 11.454}, "sites": [["Hf", "4i", 0, 0, 0.174], ["N", "4j", 0.5, 0, 0.2786], ["S", "2b", 0, 0.5, 0.5]], "relaxed_in": "r²SCAN", "starting_structure": "a calculated one from the Materials Project"}, "ground_state": {"method": "r²SCAN", "program": "dft", "energy_above_hull_meV_per_atom": 44, "magnetic_order": "none"}, "notes_on_the_results": {"notes": ["The k-mesh may be coarse for the vibrations. It wasn't refined further, since a small error in their forces would change the static permittivity by under 4%.", "Of the 18.8 that the ions add to the mean permittivity, 9.31 comes from the vibration at 174 cm⁻¹ (kinetic energy 85% S and 11% Hf), 4.28 from that at 426 cm⁻¹ (93% N) and 2.91 from that at 407 cm⁻¹ (89% N). The lowest vibration that adds 0.1 or more is at 103 cm⁻¹ (92% S), and adds 0.60. The polar vibrations' mean frequency, weighted by what each adds and taken over inverse squares, is 211 cm⁻¹.", "The lowest optical vibration's kinetic energy is 92% S, and the highest one's 100% N.", "The structure's symmetry forbids piezoelectricity.", "The remaining notes are on the crystal's structure and ground state.", "The crystal lies 44 meV per atom above another structure of this formula, one built by analogy with a form of Zr₂N₂S, in space group P6_3/mmc."]}, "run_times": {"this_property": ["r²SCAN DFPT Γ-point phonons, permittivity and Born charges with their ground state (5 atoms, 200 k-points, further k-points of its own for the field's response): 25 s on 16 vCPUs (AMD EPYC)."]}}